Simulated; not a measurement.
{"formula": "WMoSe4", "space_group": "P-6m2", "property": "electronic permittivity and Born charges", "method": {"name": "HSE06 perturbation theory, with the ions held, on the structure from r²SCAN+rVV10", "program": "dft", "known_error": "In our tests of HSE06 on 19 crystals without moments, the electronic permittivity was typically 2% from the measured one, and at worst 35% too low."}, "notes": ["Those differ slightly, which adds to the error of any difference between the runs, and can by itself fail a check.", "The indices and the reflectance, at normal incidence, hold well below the gap and above the vibrations, and the polarisability is by Clausius and Mossotti's relation. A single permittivity is a mean over directions, and the single index and the reflectance follow from the mean electronic permittivity. The principal indices are listed lowest first, and the birefringence is their spread.", "Tensors have x along a and y in the plane of a and b, and a Born tensor is that of the atom at its site's listed position, with a row for each direction of the field. An element's sites are numbered in the structure's order.", "The structure's stability wasn't tested in HSE06.", "The values leave out spin–orbit coupling."], "caution": "Some of these results are doubtful; see the notes after them.", "structure": {"cell": {"a": 3.305, "c": 13.125}, "sites": [["W", "1a", 0, 0, 0], ["Mo", "1d", "1/3", "2/3", 0.5], ["Se", "2h", "1/3", "2/3", 0.1267], ["Se", "2i", "2/3", "1/3", 0.3737]], "relaxed_in": "r²SCAN+rVV10", "starting_structure": "a calculated one from the Open Quantum Materials Database"}, "values": {"electronic_permittivity": 12.0, "refractive_index": 3.46, "principal_refractive_indices": [2.501, 3.849, 3.849], "birefringence": 1.348, "reflectance_below_the_gap": 0.304, "electronic_polarisability_Å3_per_formula_unit": 23.3, "electronic_permittivity_tensor": [[14.8, 0, 0], [0, 14.8, 0], [0, 0, 6.26]], "born_charges_e": [{"site": "W", "mean": -0.97, "tensor": [[-1.17, 0, 0], [0, -1.17, 0], [0, 0, -0.58]]}, {"site": "Mo", "mean": -1.46, "tensor": [[-1.8, 0, 0], [0, -1.8, 0], [0, 0, -0.8]]}, {"site": "Se1", "mean": 0.5, "tensor": [[0.6, 0, 0], [0, 0.6, 0], [0, 0, 0.31]]}, {"site": "Se2", "mean": 0.72, "tensor": [[0.89, 0, 0], [0, 0.89, 0], [0, 0, 0.38]]}]}, "ground_state": {"method": "r²SCAN+rVV10", "program": "dft", "energy_above_hull_meV_per_atom": 3, "magnetic_order": "none"}, "notes_on_the_results": {"notes": ["The field's k-mesh was a little too coarse. So HSE06's response is corrected by two thirds of the change that r²SCAN shows from that mesh to a converged one, since HSE06's electronic permittivity changed by about that share in our tests. Uncorrected, the mean electronic permittivity is 11.75.", "Where the gap without exact exchange is narrow or closed, as it is here, HSE06's electronic permittivity can be far off.", "The remaining notes are on the crystal's structure and ground state.", "The crystal's relaxation began in space group Amm2 with 6 atoms in the primitive cell, and ended within 0.03 Å of the higher symmetry of space group P-6m2.", "At its size, the gap in r²SCAN+rVV10 is typically 20 to 40% too narrow, by our tests, and can be under half the real one."]}, "run_times": {"this_property": ["HSE06 single point (6 atoms, 60 k-points): 16 s on 16 vCPUs (AMD EPYC).", "HSE06 DFPT permittivity and Born charges with their ground state (6 atoms, 60 k-points): 10 min on 16 vCPUs (AMD EPYC).", "r²SCAN DFPT permittivity and Born charges with their ground state (6 atoms, 60 k-points): 2.1 min on 4 vCPUs (AMD EPYC).", "r²SCAN DFPT permittivity and Born charges with their ground state (6 atoms, 200 k-points, 200-point k-mesh for the density and further k-points of its own for the field's response): 37 s on 16 vCPUs (AMD EPYC).", "Together these used 3.1 vCPU-hours."]}}